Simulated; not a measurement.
{"formula": "CsLu2F7", "space_group": "Cmmm", "property": "band gap", "method": {"name": "HSE06, without phonons or spin–orbit coupling, but for the values that name the coupling", "program": "dft"}, "notes": ["The change that spin–orbit coupling makes to the gap is from HSE06 made self-consistent with it.", "Coordinates of k are in the reciprocal axes of the conventional cell.", "The remaining notes are on the crystal's structure and ground state.", "r²SCAN puts Lu's filled 4f levels above fluorine's 2p band, so a fluoride's gap can be too narrow in r²SCAN. In our tests two Lu fluorides' gaps lay 1.2 to 1.3 eV under those with Y in place of Lu, against 0.2 to 0.3 in HSE06."], "structure": {"cell": {"a": 6.869, "b": 11.384, "c": 4.311}, "sites": [["Cs", "2a", 0, 0, 0], ["Lu", "4j", 0, 0.3086, 0.5], ["F", "2c", 0.5, 0, 0.5], ["F", "4i", 0, 0.3011, 0], ["F", "8q", 0.1889, 0.1493, 0.5]], "relaxed_in": "r²SCAN", "starting_structure": "a guess, made by putting other elements into another crystal's structure, and relaxing or resizing it with learned potentials"}, "values": {"band_gap_eV": 8.77, "gap_type": "indirect", "valence_top_at": "zone-boundary point k = (0.5, 0.5, 0.5)", "conduction_bottom_at": "Γ", "least_direct_gap_eV": 8.81, "least_direct_gap_at": "Γ", "band_gap_with_spin_orbit_eV": 8.73, "gap_type_with_spin_orbit": "direct", "valence_top_with_spin_orbit_at": "Γ", "least_direct_gap_with_spin_orbit_eV": 8.73}, "ground_state": {"method": "r²SCAN", "program": "dft", "energy_above_hull_meV_per_atom": 0, "band_gap_eV": 6.9, "magnetic_order": "none"}, "notes_on_the_results": {"on_the_method": {"known_error": "In our tests on 19 halides to which it gave over 6 eV, HSE06 was 2 eV narrower than the measured gap on average."}}, "run_times": {"this_property": ["HSE06 single point with band energies (10 atoms, 45 k-points, bands at 7 k-points): 12 s on 16 vCPUs (Intel Xeon).", "r²SCAN+SOC single point with band energies (10 atoms, 45 k-points, with a search for the band edges over many further k-points): 8 s on 16 vCPUs (AMD EPYC).", "HSE06+SOC single point with band energies (10 atoms, 45 k-points, bands at 1 k-point): 72 s on 16 vCPUs (Intel Xeon).", "Together these used 25 vCPU-minutes."]}}